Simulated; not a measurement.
{"formula": "NbVCl6", "space_group": "P-31m", "property": "orbital make-up of the electronic states", "method": {"name": "r²SCAN+U+rVV10 (U = 1 eV on V), with Löwdin's projections of the states", "program": "our DFT code", "known_error": "In our tests on eleven compounds of Cr to Ni, VASP's U, which acts on other orbitals than our DFT code's, gave the d states 1 to 9 points more of the valence edge, in one made the lowest empty state another band's, and moved the d states' centre up by up to 0.4 eV and the anion's p down by up to 0.6 in the five where those were compared, while another choice of orbitals often changes a share by 10 to 60% of itself."}, "notes": ["Our DFT code projects the states on free atoms' orbitals, made orthogonal by Löwdin's method, and our own script averages over energy, so counts and shares are approximate.", "A shell's centre is the mean energy of the middle 80% of its filled states, over all its element's atoms, and its marks are the means around their 10% and 90% points. Its count includes its share of the bonds, so a formally empty shell has one too.", "Energies are from the valence-band top, and states are counted down to −17 eV. A shell may have gaps between its marks, so its centre is a mean and needn't be a level. Weight in a distant band can pull a mark far out, and the centre too.", "The U lowers the filled states of the shell that it acts on and raises the empty ones, so these figures depend on its size.", "The shares of the highest filled and the lowest empty state are means over any states that are degenerate with them. Those within 0.3 eV can differ, since a flatter band nearby can outweigh that state.", "The rest of the states lies in shells that aren't named, such as most elements' outer s, or in no orbital, as between the atoms. Most metals' empty p shells aren't projected on, so their neighbours' counts and shares take in part of that weight.", "The remaining notes are on the crystal's structure and ground state.", "r²SCAN+U+rVV10 can choose the wrong magnetic order, or give one to a crystal that really has none."], "caution": "The crystal's structure or ground state is in some doubt; see the notes after the results.", "structure": {"cell": {"a": 6.197, "c": 5.885}, "sites": [["Nb", "1a", 0, 0, 0], ["V", "1b", 0, 0, 0.5], ["Cl", "6k", 0.315, 0, 0.2435]], "relaxed_in": "r²SCAN+U+rVV10 (U = 1 eV on V)", "starting_structure": "a calculated one, made by putting other elements into a structure from the Materials Project or the Crystallography Open Database and relaxing it with the learned potential PET-OMat"}, "values": {"filled_shells": {"Nb 4d": {"electrons_per_atom": 3.6, "centre_eV": null, "lower_mark_eV": null, "upper_mark_eV": -0.5}, "V 3d": {"electrons_per_atom": 3.6, "centre_eV": -1.65, "lower_mark_eV": -5.1, "upper_mark_eV": -0.6}, "Cl 3p": {"electrons_per_atom": 5.3, "centre_eV": -4.13, "lower_mark_eV": -5.6, "upper_mark_eV": -2.8}}, "shares_within_0.3_eV_of_the_valence_band_top_percent": {"Nb 4d": 64, "Cl 3p": 31, "V 3d": 2, "the rest": 2}, "shares_within_0.3_eV_of_the_conduction_band_bottom_percent": {"Nb 4d": 73, "Cl 3p": 23, "the rest": 3}, "shares_of_the_highest_filled_state_percent": {"Nb 4d": 66, "Cl 3p": 33, "the rest": 1}, "shares_of_the_lowest_empty_state_percent": {"Nb 4d": 74, "Cl 3p": 22, "the rest": 4}, "other_spins_edge_below_the_valence_band_top_eV": 0.45, "other_spins_edge_above_the_conduction_band_bottom_eV": 0.3, "top_and_bottom_have_opposite_spins": false}, "ground_state": {"method": "r²SCAN+U+rVV10", "program": "our DFT code", "energy_above_hull_meV_per_atom": 41, "magnetic_order": "ferrimagnetic", "kind_of_order_is_decided_in_this_method": false}, "notes_on_the_results": {"notes": ["Part of Nb 4d lies far down, among the s bands, which pull its lower mark down to −11.7 eV, and can pull its centre too, which comes out at −4.62 eV, so neither is given as a value.", "The remaining notes are on the crystal's structure and ground state.", "The magnetic order is undecided, since the lowest states are too close to rank with confidence.", "The electrons with a U may settle in several states, and this is the lowest that a search found in this cell.", "The crystal has moments on Nb, which has no U, and in our tests on such compounds the gap in r²SCAN+U+rVV10 was typically a third of HSE06's."]}, "run_times": {"this_property": ["Our DFT code, r²SCAN+U+rVV10 single point with density of states (8 atoms, 180 k-points, 1,210-point k-mesh for the density of states, spin-polarised): 39 s on 16 vCPUs (Intel Xeon)."]}}